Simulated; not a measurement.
{"formula": "BaTiSi3O9", "space_group": "P-6c2", "property": "shifts of the vibrations at Γ with pressure", "method": {"name": "harmonic modes at Γ, from force constants by perturbation theory in r²SCAN, in cells with 2% less and more volume, with the shape and atoms relaxed", "program": "The DFT code, with our own scripts for the modes and their slopes", "known_error": "In our tests on 14 insulators without moments, half of 62 measured slopes, all under 10 cm⁻¹ per GPa, were met within 0.4, and nine in ten within 1.1."}, "notes": ["A Grüneisen parameter is −d ln ν/d ln V, and a slope is that times the frequency over the bulk modulus, both at zero pressure and 0 K.", "In our tests, two codes' Grüneisen parameters differed by up to 0.15 for lines above 170 cm⁻¹, and mostly by up to 0.4 for those from 90 to 150, and none under 90 was compared. For a line near 90 cm⁻¹ that pressure softens fast, they were −5.9 and −4.4.", "Polar modes are taken at their transverse frequencies.", "The remaining notes are on the crystal's structure and ground state.", "In a wide-gap oxide of Ti, V, Nb, Ta, Mo or W, the gap in r²SCAN is typically 0 to 15% below the measured edge of absorption, by our tests."], "structure": {"cell": {"a": 6.653, "c": 9.797}, "sites": [["Ba", "2a", 0, 0, 0], ["Ti", "2c", "1/3", "2/3", 0], ["Si", "6k", 0.448, 0.0443, 0.25], ["O", "6k", 0.4123, 0.2722, 0.25], ["O", "12l", 0.0969, 0.4211, 0.1131]], "relaxed_in": "r²SCAN", "starting_structure": "a measured one from the Crystallography Open Database"}, "values": {"highest_mode_slope_cm-1_per_GPa": 7.1, "highest_mode_gruneisen_parameter": 0.75, "least_gruneisen_parameter_of_modes_from_50_cm-1": -1.4, "modes": [{"frequency_cm-1": 69, "symmetry": "A2″", "allowed_in": "infrared", "gruneisen_parameter": 3.3, "slope_cm-1_per_GPa": 1.9, "kinetic_energy_and_motion": "Ba 66%, O 17%"}, {"frequency_cm-1": 69, "symmetry": "A2′", "allowed_in": "neither Raman nor infrared", "gruneisen_parameter": 0.5, "slope_cm-1_per_GPa": 0.3, "kinetic_energy_and_motion": "Ba 95%"}, {"frequency_cm-1": 75, "symmetry": "E″", "allowed_in": "Raman", "gruneisen_parameter": 3.1, "slope_cm-1_per_GPa": 1.9, "kinetic_energy_and_motion": "Ba 92%"}, {"frequency_cm-1": 110, "symmetry": "E′", "allowed_in": "Raman and infrared", "gruneisen_parameter": 4.6, "slope_cm-1_per_GPa": 4.2, "kinetic_energy_and_motion": "Ba 66%, O 20%"}, {"frequency_cm-1": 124, "symmetry": "E″", "allowed_in": "Raman", "gruneisen_parameter": -0.9, "slope_cm-1_per_GPa": -1.0, "kinetic_energy_and_motion": "O 87%; turns Si₃O₉ groups"}, {"frequency_cm-1": 155, "symmetry": "E″", "allowed_in": "Raman", "gruneisen_parameter": -0.5, "slope_cm-1_per_GPa": -0.7, "kinetic_energy_and_motion": "O 89%; bends Si₃O₉ groups"}, {"frequency_cm-1": 157, "symmetry": "A2″", "allowed_in": "infrared", "gruneisen_parameter": -1.4, "slope_cm-1_per_GPa": -1.8, "kinetic_energy_and_motion": "O 96%; bends Si₃O₉ groups"}, {"frequency_cm-1": 160, "symmetry": "E′", "allowed_in": "Raman and infrared", "gruneisen_parameter": 1.0, "slope_cm-1_per_GPa": 1.4, "kinetic_energy_and_motion": "O 62%, Si 38%; shifts Si₃O₉ groups"}, {"frequency_cm-1": 185, "symmetry": "A1″", "allowed_in": "neither Raman nor infrared", "gruneisen_parameter": 0.22, "slope_cm-1_per_GPa": 0.3, "kinetic_energy_and_motion": "O 83%, Si 17%; bends Si₃O₉ groups"}, {"frequency_cm-1": 198, "symmetry": "A2′", "allowed_in": "neither Raman nor infrared", "gruneisen_parameter": 1.21, "slope_cm-1_per_GPa": 2.0, "kinetic_energy_and_motion": "O 63%, Si 27%; turns Si₃O₉ groups"}, {"frequency_cm-1": 201, "symmetry": "E″", "allowed_in": "Raman", "gruneisen_parameter": 0.27, "slope_cm-1_per_GPa": 0.5, "kinetic_energy_and_motion": "O 61%, Ti 22%, Si 17%; bends Si₃O₉ groups"}, {"frequency_cm-1": 218, "symmetry": "E″", "allowed_in": "Raman", "gruneisen_parameter": 1.29, "slope_cm-1_per_GPa": 2.3, "kinetic_energy_and_motion": "O 53%, Ti 39%"}, {"frequency_cm-1": 231, "symmetry": "E″", "allowed_in": "Raman", "gruneisen_parameter": -0.53, "slope_cm-1_per_GPa": -1.0, "kinetic_energy_and_motion": "O 91%; bends Si₃O₉ groups"}, {"frequency_cm-1": 261, "symmetry": "A1′", "allowed_in": "Raman", "gruneisen_parameter": 1.01, "slope_cm-1_per_GPa": 2.2, "kinetic_energy_and_motion": "O 57%, Si 43%; turns Si₃O₉ groups"}, {"frequency_cm-1": 263, "symmetry": "E′", "allowed_in": "Raman and infrared", "gruneisen_parameter": 0.23, "slope_cm-1_per_GPa": 0.5, "kinetic_energy_and_motion": "O 57%, Ti 24%, Si 18%; bends Si₃O₉ groups"}, {"frequency_cm-1": 280, "symmetry": "A1″", "allowed_in": "neither Raman nor infrared", "gruneisen_parameter": -0.09, "slope_cm-1_per_GPa": -0.2, "kinetic_energy_and_motion": "O 83%, Si 17%; shifts Si₃O₉ groups"}, {"frequency_cm-1": 287, "symmetry": "E′", "allowed_in": "Raman and infrared", "gruneisen_parameter": -0.02, "slope_cm-1_per_GPa": -0.1, "kinetic_energy_and_motion": "O 84%, Si 16%; bends Si₃O₉ groups"}, {"frequency_cm-1": 301, "symmetry": "A2″", "allowed_in": "infrared", "gruneisen_parameter": 1.37, "slope_cm-1_per_GPa": 3.4, "kinetic_energy_and_motion": "Ti 51%, O 48%"}, {"frequency_cm-1": 318, "symmetry": "A2′", "allowed_in": "neither Raman nor infrared", "gruneisen_parameter": -0.3, "slope_cm-1_per_GPa": -0.8, "kinetic_energy_and_motion": "O 73%, Si 26%; bends Si₃O₉ groups"}, {"frequency_cm-1": 346, "symmetry": "A1′", "allowed_in": "Raman", "gruneisen_parameter": -0.44, "slope_cm-1_per_GPa": -1.3, "kinetic_energy_and_motion": "O 73%, Si 27%; bends Si₃O₉ groups"}, {"frequency_cm-1": 347, "symmetry": "A2′", "allowed_in": "neither Raman nor infrared", "gruneisen_parameter": 0.66, "slope_cm-1_per_GPa": 1.9, "kinetic_energy_and_motion": "Ti 73%"}, {"frequency_cm-1": 350, "symmetry": "E′", "allowed_in": "Raman and infrared", "gruneisen_parameter": 0.19, "slope_cm-1_per_GPa": 0.6, "kinetic_energy_and_motion": "O 49%, Ti 31%, Si 20%; bends Si₃O₉ groups"}, {"frequency_cm-1": 367, "symmetry": "E″", "allowed_in": "Raman", "gruneisen_parameter": 0.84, "slope_cm-1_per_GPa": 2.6, "kinetic_energy_and_motion": "O 78%; bends Si₃O₉ groups"}, {"frequency_cm-1": 372, "symmetry": "E′", "allowed_in": "Raman and infrared", "gruneisen_parameter": 0.53, "slope_cm-1_per_GPa": 1.6, "kinetic_energy_and_motion": "O 85%; bends Si₃O₉ groups"}, {"frequency_cm-1": 374, "symmetry": "A2″", "allowed_in": "infrared", "gruneisen_parameter": 0.66, "slope_cm-1_per_GPa": 2.1, "kinetic_energy_and_motion": "O 86%; bends Si₃O₉ groups"}, {"frequency_cm-1": 391, "symmetry": "E″", "allowed_in": "Raman", "gruneisen_parameter": 0.88, "slope_cm-1_per_GPa": 2.9, "kinetic_energy_and_motion": "O 94%; bends Si₃O₉ groups"}, {"frequency_cm-1": 394, "symmetry": "E′", "allowed_in": "Raman and infrared", "gruneisen_parameter": 0.44, "slope_cm-1_per_GPa": 1.4, "kinetic_energy_and_motion": "O 88%; bends Si₃O₉ groups"}, {"frequency_cm-1": 423, "symmetry": "A1″", "allowed_in": "neither Raman nor infrared", "gruneisen_parameter": 1.14, "slope_cm-1_per_GPa": 4.0, "kinetic_energy_and_motion": "O 98%; bends Si₃O₉ groups"}, {"frequency_cm-1": 434, "symmetry": "E′", "allowed_in": "Raman and infrared", "gruneisen_parameter": 0.65, "slope_cm-1_per_GPa": 2.4, "kinetic_energy_and_motion": "O 71%, Si 28%; bends Si₃O₉ groups"}, {"frequency_cm-1": 473, "symmetry": "E′", "allowed_in": "Raman and infrared", "gruneisen_parameter": 0.99, "slope_cm-1_per_GPa": 3.9, "kinetic_energy_and_motion": "O 56%, Ti 24%, Si 20%; bends Si₃O₉ groups"}, {"frequency_cm-1": 490, "symmetry": "A2′", "allowed_in": "neither Raman nor infrared", "gruneisen_parameter": 0.52, "slope_cm-1_per_GPa": 2.1, "kinetic_energy_and_motion": "O 74%, Si 26%; bends Si₃O₉ groups"}, {"frequency_cm-1": 502, "symmetry": "E″", "allowed_in": "Raman", "gruneisen_parameter": 0.73, "slope_cm-1_per_GPa": 3.0, "kinetic_energy_and_motion": "O 67%, Si 32%; bends Si₃O₉ groups"}, {"frequency_cm-1": 532, "symmetry": "A1′", "allowed_in": "Raman", "gruneisen_parameter": 0.73, "slope_cm-1_per_GPa": 3.2, "kinetic_energy_and_motion": "O 84%, Si 16%; bends Si₃O₉ groups"}, {"frequency_cm-1": 535, "symmetry": "E″", "allowed_in": "Raman", "gruneisen_parameter": 0.99, "slope_cm-1_per_GPa": 4.4, "kinetic_energy_and_motion": "O 56%, Si 25%, Ti 19%; bends Si₃O₉ groups"}, {"frequency_cm-1": 565, "symmetry": "A2″", "allowed_in": "infrared", "gruneisen_parameter": 0.76, "slope_cm-1_per_GPa": 3.6, "kinetic_energy_and_motion": "O 65%, Si 21%; bends Si₃O₉ groups"}, {"frequency_cm-1": 570, "symmetry": "A1′", "allowed_in": "Raman", "gruneisen_parameter": 0.26, "slope_cm-1_per_GPa": 1.2, "kinetic_energy_and_motion": "O 92%; bends Si₃O₉ groups"}, {"frequency_cm-1": 570, "symmetry": "A2′", "allowed_in": "neither Raman nor infrared", "gruneisen_parameter": 0.26, "slope_cm-1_per_GPa": 1.2, "kinetic_energy_and_motion": "O 94%; bends Si₃O₉ groups"}, {"frequency_cm-1": 595, "symmetry": "A1″", "allowed_in": "neither Raman nor infrared", "gruneisen_parameter": 0.69, "slope_cm-1_per_GPa": 3.4, "kinetic_energy_and_motion": "O 74%, Si 26%; bends Si₃O₉ groups"}, {"frequency_cm-1": 634, "symmetry": "A1′", "allowed_in": "Raman", "gruneisen_parameter": 0.64, "slope_cm-1_per_GPa": 3.4, "kinetic_energy_and_motion": "Si 59%, O 41%; stretches Si–O symmetrically"}, {"frequency_cm-1": 654, "symmetry": "A2′", "allowed_in": "neither Raman nor infrared", "gruneisen_parameter": 0.62, "slope_cm-1_per_GPa": 3.4, "kinetic_energy_and_motion": "Si 54%, O 32%; stretches Si–O symmetrically"}, {"frequency_cm-1": 746, "symmetry": "E′", "allowed_in": "Raman and infrared", "gruneisen_parameter": 0.65, "slope_cm-1_per_GPa": 4.0, "kinetic_energy_and_motion": "Si 58%, O 42%; stretches Si–O"}, {"frequency_cm-1": 751, "symmetry": "E′", "allowed_in": "Raman and infrared", "gruneisen_parameter": 0.67, "slope_cm-1_per_GPa": 4.2, "kinetic_energy_and_motion": "Si 58%, O 41%; stretches Si–O"}, {"frequency_cm-1": 918, "symmetry": "E′", "allowed_in": "Raman and infrared", "gruneisen_parameter": 0.81, "slope_cm-1_per_GPa": 6.2, "kinetic_energy_and_motion": "O 69%, Si 31%; stretches Si–O symmetrically"}, {"frequency_cm-1": 923, "symmetry": "A2″", "allowed_in": "infrared", "gruneisen_parameter": 0.93, "slope_cm-1_per_GPa": 7.2, "kinetic_energy_and_motion": "O 53%, Si 47%; stretches Si–O antisymmetrically"}, {"frequency_cm-1": 931, "symmetry": "E′", "allowed_in": "Raman and infrared", "gruneisen_parameter": 0.87, "slope_cm-1_per_GPa": 6.8, "kinetic_energy_and_motion": "O 70%, Si 29%; stretches Si–O symmetrically"}, {"frequency_cm-1": 944, "symmetry": "E″", "allowed_in": "Raman", "gruneisen_parameter": 0.93, "slope_cm-1_per_GPa": 7.3, "kinetic_energy_and_motion": "O 59%, Si 41%; stretches Si–O antisymmetrically"}, {"frequency_cm-1": 955, "symmetry": "E″", "allowed_in": "Raman", "gruneisen_parameter": 0.99, "slope_cm-1_per_GPa": 7.9, "kinetic_energy_and_motion": "O 60%, Si 39%; stretches Si–O antisymmetrically"}, {"frequency_cm-1": 969, "symmetry": "A2′", "allowed_in": "neither Raman nor infrared", "gruneisen_parameter": 0.83, "slope_cm-1_per_GPa": 6.7, "kinetic_energy_and_motion": "O 77%, Si 23%; stretches Si–O antisymmetrically"}, {"frequency_cm-1": 973, "symmetry": "A1′", "allowed_in": "Raman", "gruneisen_parameter": 0.86, "slope_cm-1_per_GPa": 7.0, "kinetic_energy_and_motion": "O 78%, Si 22%; stretches Si–O antisymmetrically"}, {"frequency_cm-1": 1013, "symmetry": "A2′", "allowed_in": "neither Raman nor infrared", "gruneisen_parameter": 0.75, "slope_cm-1_per_GPa": 6.3, "kinetic_energy_and_motion": "O 71%, Si 28%; stretches Si–O"}, {"frequency_cm-1": 1023, "symmetry": "E′", "allowed_in": "Raman and infrared", "gruneisen_parameter": 0.64, "slope_cm-1_per_GPa": 5.5, "kinetic_energy_and_motion": "O 86%; stretches Si–O"}, {"frequency_cm-1": 1028, "symmetry": "E′", "allowed_in": "Raman and infrared", "gruneisen_parameter": 0.64, "slope_cm-1_per_GPa": 5.5, "kinetic_energy_and_motion": "O 85%; stretches Si–O"}, {"frequency_cm-1": 1056, "symmetry": "A1′", "allowed_in": "Raman", "gruneisen_parameter": 0.73, "slope_cm-1_per_GPa": 6.4, "kinetic_energy_and_motion": "O 74%, Si 26%; stretches Si–O"}, {"frequency_cm-1": 1135, "symmetry": "A1″", "allowed_in": "neither Raman nor infrared", "gruneisen_parameter": 0.75, "slope_cm-1_per_GPa": 7.1, "kinetic_energy_and_motion": "O 63%, Si 37%; stretches Si–O antisymmetrically"}], "bulk_modulus_GPa": 120, "percent_change_of_axes_for_1_percent_of_volume": {"a": 0.37, "c": 0.26}}, "measured": ["Measured: bulk modulus 117.9 GPa (benitoite, low-pressure hexagonal, single crystal, single-crystal X-ray diffraction compression)."], "ground_state": {"method": "r²SCAN", "program": "dft", "energy_above_hull_meV_per_atom": 0, "magnetic_order": "none"}, "notes_on_the_results": {"notes": ["A separate calculation of its harmonic spectrum, by frozen waves, found no imaginary mode at its own wavevectors."]}, "run_times": {"this_property": ["r²SCAN relaxation in a fixed cell, 5 runs (28 atoms, 144 k-points): from 19 s (2 steps) to 34 s (5 steps) on 16 vCPUs (AMD EPYC), summing to 2.2 min.", "r²SCAN DFPT Γ-point phonons with their ground state, 3 runs (28 atoms, 48 k-points): 59 to 78 s each on 16 vCPUs (AMD EPYC), summing to 3.4 min.", "Together these used 89 vCPU-minutes."]}}